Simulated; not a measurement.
{"formula": "Ca2LaMoO6", "space_group": "P-1", "property": "band gap and magnetic moments under pressure", "method": {"name": "r²SCAN+U (U = 2.7 eV on Mo), from cells of slightly less and more volume with the shape and atoms relaxed, at 0 K", "program": "dft", "known_error": "In our tests of r²SCAN on nine mostly stiff crystals without moments, the gap's dE/d ln V was on average 1.0 eV from the measured one and its dE/dP 7 meV per GPa, though a soft crystal's error per GPa can be many times that, and those tests say nothing of a magnet's slopes."}, "notes": ["The remaining notes are on the crystal's structure and ground state.", "The gap in r²SCAN+U may be too narrow, but a U on Mo or W can also open a gap in a crystal that is really a metal.", "r²SCAN+U can choose the wrong magnetic order, or give one to a crystal that really has none.", "A U can give moments to a compound with one d electron that really has none, as it does the metal SrVO₃, and VO₂, whose ions really pair."], "caution": "Some of these results are doubtful; see the notes after them.", "values": {"gap_slope_with_pressure_meV_per_GPa": -7.1, "gap_slope_with_log_volume_eV": 0.85, "least_direct_gap_slope_with_log_volume_eV": 1.22, "log_moment_slope_with_log_volume": 0.32, "hydrostatic_bulk_modulus_GPa": 119}, "structure": {"cell": {"a": 5.597, "b": 5.608, "c": 6.354, "alpha": 90.33, "beta": 115.72, "gamma": 119.41}, "sites": [["Ca", "2i", 0.4031, 0.1967, 0.6074], ["La", "1a", 0, 0, 0], ["Mo", "1g", 0, 0.5, 0.5], ["O", "2i", 0.0684, 0.2339, 0.6974], ["O", "2i", 0.1265, 0.3834, 0.3039], ["O", "2i", 0.4603, 0.8278, 0.7032]], "relaxed_in": "r²SCAN+U (U = 2.7 eV on Mo)", "starting_structure": "a calculated one from the Alexandria database"}, "ground_state": {"method": "r²SCAN+U", "program": "dft", "energy_above_hull_meV_per_atom": 96, "band_gap_eV": 1.36, "magnetic_order": "antiferromagnetic"}, "notes_on_the_results": {"notes": ["With 2% less and more volume (steps of 0.02 in ln V), and the shape and atoms relaxed, in the same magnetic order, the pressure changes by +2.49 and −2.27 GPa, which is a bulk modulus of 119 GPa. Each 1% of volume changes a by 0.22%, b by 0.27% and c by 0.46%, and the angles too.", "The r²SCAN+U gap changes by −15 meV when squeezed and by +19 meV when stretched, so dE/d ln V is 0.85 eV and dE/dP is −7.1 meV per GPa.", "The least direct gap changes by −23 meV when squeezed and by +26 meV when stretched, so its dE/d ln V is 1.22 eV and its dE/dP is −10.3 meV per GPa.", "The integral of the spin density's size, which is 0.12 μB per atom, changes by −0.63% when squeezed and by +0.64% when stretched, so d ln m/d ln V is 0.32.", "A slope of under 1 eV in the volume is within the method's error, so even its sign is unsure."]}, "run_times": {"this_property": ["r²SCAN+U relaxation in a fixed cell, 9 runs (20 atoms, 144 k-points, spin-polarised): from 80 s (4 steps) to 3.2 min (6 steps) on 16 vCPUs, summing to 19 min.", "r²SCAN+U single point with band energies, 3 runs (20 atoms, 144 k-points, spin-polarised): from 49 s to 61 s (both of those: bands at 95 k-points) on 16 vCPUs (Intel Xeon), summing to 2.8 min.", "Together these used 5.9 vCPU-hours."]}}